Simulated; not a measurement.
{"formula": "Li4Co2OF7", "space_group": "Pc", "property": "magnetic ground state among collinear orders", "method": {"name": "r²SCAN+U (U = 2.3 eV on Co)", "program": "dft", "known_error": "On oxides and halides with a U in our tests, it told rightly whether a magnet has a net moment or is an antiferromagnet in 158 of 184, missed measured ordered moments by 0.3 μB on average, and gave an order to 10 of 11 that really have none. Its competing phases and elements may have used any of our builds. Put on one zero, their energies agreed within 0.13 meV per atom in nine of ten, but about one magnetic run in fifty ended in another state."}, "notes": ["The moments are spins alone, and a site's is that within a sphere whose radius is about 0.4 of its atom's shortest bond.", "A label such as Co1 counts that element's sites, in the structure's order.", "In our tests on five chlorides and bromides, the gap in r²SCAN with a U was up to 1.5 eV too narrow. We have tested no fluoride, whose gap may be several eV too narrow."], "caution": "Some of these results are doubtful; see the notes after them.", "values": {"magnetic_order": "ferrimagnetic", "kind_of_order_is_decided_in_this_method": false, "net_moment_μB_per_formula_unit": 1.0, "magnetisation_T": 0.081, "site_moments_μB": {"Co1": -2.53, "Co2": 2.83, "O": 0.38, "F3": 0.06, "F5": 0.06}, "list_of_orders": [{"order": "spins opposed in all of the Co1–Co2 pairs at 2.81 Å, none at 3.13 Å, none of the Co1–Co1 pairs at 5.06 Å and all at 5.09 Å", "energy_meV_per_magnetic_atom": -32}, {"order": "spins opposed in all of the Co1–Co2 pairs at 2.81 Å, none at 3.13 Å, none of the Co1–Co1 pairs at 5.06 Å and none at 5.09 Å", "energy_meV_per_magnetic_atom": -32}, {"order": "the ground state's order (spins opposed in all of the Co1–Co2 pairs at 2.81 Å, all at 3.13 Å, none of the Co1–Co1 pairs at 5.06 Å and none at 5.09 Å)", "energy_meV_per_magnetic_atom": -32}, {"order": "parallel spins", "energy_meV_per_magnetic_atom": 0}]}, "structure": {"cell": {"a": 5.784, "b": 5.969, "c": 10.075, "beta": 124.49}, "sites": [["Li", "2a", 0, 0.247, 0], ["Li", "2a", 0.1232, 0.2508, 0.3897], ["Li", "2a", 0.25, 0.2508, 0.7682], ["Li", "2a", 0.6215, 0.249, 0.3838], ["Co", "2a", 0.633, 0.4964, 0.6339], ["Co", "2a", 0.6491, 0.0201, 0.6355], ["O", "2a", 0.8433, 0.24, 0.6327], ["F", "2a", 0.3717, 0.2421, 0.6296], ["F", "2a", 0.3751, 0.4827, 0.393], ["F", "2a", 0.3794, 0.0108, 0.3969], ["F", "2a", 0.4085, 0.2337, 0.1359], ["F", "2a", 0.8569, 0.0181, 0.3726], ["F", "2a", 0.8592, 0.4845, 0.3751], ["F", "2a", 0.8731, 0.2434, 0.1396]], "relaxed_in": "r²SCAN+U (U = 2.3 eV on Co)", "starting_structure": "a calculated one from the Materials Project"}, "ground_state": {"method": "r²SCAN+U", "program": "dft", "energy_above_hull_meV_per_atom": 63}, "notes_on_the_results": {"notes": ["By their coarse meshes of k-points, the list's energies can be several meV off.", "The magnetic order is undecided, since the lowest states are too close to rank with confidence. One of them has opposed spins and no net moment, and the values are for another. Spins are opposed in all of the Co1–Co2 pairs at 2.84 Å and in all at 3.13 Å.", "No state is clearly lower than this one, of those found from 19 collinear starts. The list's distances and energies, per Co, are from rougher runs with fewer k-points, on the structure relaxed from parallel spins. With the two compared states relaxed and with the full k-points, this state lies 41 meV per Co below parallel spins. The list leaves out further states, from −32 up.", "The electrons with a U may settle in several states, and this is the lowest that a search found in this cell."]}}